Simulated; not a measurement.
{"formula": "LiTl2HgCl5", "space_group": "Cmc2_1", "property": "orbital make-up of the electronic states", "method": {"name": "r²SCAN+rVV10, with Löwdin's projections of the states", "program": "our DFT code", "known_error": "In our tests on 61 crystals, our DFT code and VASP agreed within 0.05 eV on a centre and 1 point on a share nine times in ten, but another choice of orbitals often changes a share by 10 to 60% of itself, and typically moves a centre by 0.1 eV, or by 0.3 for an early metal's d and 0.7 for a metal's p."}, "notes": ["Our DFT code projects the states on free atoms' orbitals, made orthogonal by Löwdin's method, and our own script averages over energy, so counts and shares are approximate.", "A shell's centre is the mean energy of the middle 80% of its filled states, over all its element's atoms, and its marks are the means around their 10% and 90% points. Its count includes its share of the bonds, so a formally empty shell has one too.", "Energies are from the valence-band top, and states are counted down to −17 eV. A shell may have gaps between its marks, so its centre is a mean and needn't be a level. Weight in a distant band can pull a mark far out, and the centre too.", "The shares of the highest filled and the lowest empty state are means over any states that are degenerate with them. Those within 0.3 eV can differ, since a flatter band nearby can outweigh that state.", "These states are calculated without spin–orbit coupling, which would split Hg 5d and Tl 6p.", "The remaining notes are on the crystal's structure and ground state.", "Without spin–orbit coupling, the gap in r²SCAN+rVV10 of a halide of Tl or Pb is typically about 10% too narrow."], "caution": "Some of these results are doubtful; see the notes after them.", "values": {"filled_shells": {"Tl 6s": {"electrons_per_atom": 1.9, "centre_eV": -3.14, "lower_mark_eV": -4.8, "upper_mark_eV": -0.4}, "Tl 6p": {"electrons_per_atom": 0.8, "centre_eV": null, "lower_mark_eV": null, "upper_mark_eV": -1.5}, "Hg 5d": {"electrons_per_atom": 10.0, "centre_eV": -5.95, "lower_mark_eV": -6.3, "upper_mark_eV": -4.2}, "Cl 3p": {"electrons_per_atom": 5.5, "centre_eV": -2.27, "lower_mark_eV": -4.3, "upper_mark_eV": -1.0}}, "shares_within_0.3_eV_of_the_valence_band_top_percent": {"Cl 3p": 59, "Tl 6s": 36, "Tl 6p": 2, "Hg 5d": 1, "the rest": 1}, "shares_within_0.3_eV_of_the_conduction_band_bottom_percent": {"Cl 3p": 31, "Tl 6p": 10, "Tl 6s": 1, "the rest": 57}, "shares_of_the_highest_filled_state_percent": {"Cl 3p": 61, "Tl 6s": 36, "Tl 6p": 2, "Hg 5d": 1, "the rest": 1}, "shares_of_the_lowest_empty_state_percent": {"Cl 3p": 27, "Tl 6p": 19, "the rest": 54}}, "structure": {"cell": {"a": 4.122, "b": 17.809, "c": 12.822}, "sites": [["Li", "4a", 0, 0.0576, 0], ["Tl", "4a", 0, 0.3702, 0.1313], ["Tl", "4a", 0, 0.3925, 0.7533], ["Hg", "4a", 0, 0.2924, 0.4235], ["Cl", "4a", 0, 0.004, 0.6574], ["Cl", "4a", 0, 0.1493, 0.4388], ["Cl", "4a", 0, 0.1867, 0.0671], ["Cl", "4a", 0, 0.2127, 0.7853], ["Cl", "4a", 0, 0.4413, 0.4079]], "relaxed_in": "r²SCAN+rVV10", "starting_structure": "a calculated one from the Alexandria database"}, "ground_state": {"method": "r²SCAN+rVV10", "program": "our DFT code", "energy_above_hull_meV_per_atom": 24, "magnetic_order": "none"}, "notes_on_the_results": {"notes": ["Part of Tl 6p lies far down, among the s bands, which pull its lower mark down to −14.7 eV, and can pull its centre too, which comes out at −5.18 eV, so neither is given as a value.", "The rest of the states lies in shells that aren't named, such as most elements' outer s, or in no orbital, as between the atoms. At the conduction-band bottom it is so large that the named shells are a poor description. Most metals' empty p shells aren't projected on, so their neighbours' counts and shares take in part of that weight."]}, "run_times": {"this_property": ["Our DFT code, r²SCAN+rVV10 single point with density of states (18 atoms, 108 k-points, 980-point k-mesh for the density of states): 3.0 min on 16 vCPUs (Intel Xeon)."]}}